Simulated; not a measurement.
{"formula": "Y6Sn2ON", "space_group": "Fm-3m", "property": "Bader charges", "method": {"name": "r²SCAN, with Bader's analysis of the density", "program": "our DFT code", "known_error": "In our tests on over 100 crystals, our DFT code's and VASP's mean charges of an element differed by 0.01 e in the median, and by about 0.3 e at most, in perchlorates, where our DFT code's match a calculation with all the electrons."}, "notes": ["A Bader charge is not an oxidation state: in a salt it's usually smaller, and in an alloy it also counts how the atoms share the space.", "Our own script averages the atoms' charges, and gives any maximum of the density on a bond between two like atoms of a non-metal or metalloid to those atoms.", "Electrons between the atoms, as in an electride, count as an atom's unless the density has a maximum there.", "The values leave out spin–orbit coupling."], "structure": {"cell": {"a": 9.547}, "sites": [["Y", "24e", 0.2521, 0, 0], ["Sn", "8c", 0.25, 0.25, 0.25], ["O", "4a", 0, 0, 0], ["N", "4b", 0.5, 0.5, 0.5]], "relaxed_in": "r²SCAN", "starting_structure": "a calculated one from the Alexandria database"}, "values": {"mean_charges_e": {"Y": 1.41, "Sn": -2.37, "O": -1.6, "N": -2.12}, "mean_basin_volumes_Å3": {"Y": 17.3, "Sn": 42.7, "O": 13.2, "N": 15.2}}, "ground_state": {"method": "r²SCAN", "program": "our DFT code", "energy_above_hull_meV_per_atom": 113, "magnetic_order": "none"}, "run_times": {"this_property": ["Our DFT code, r²SCAN single point with Bader charges (10 atoms, 432 k-points): 12 s on 4 vCPUs (AMD EPYC)."]}}